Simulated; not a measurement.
{"formula": "K2SnBi", "space_group": "Pbcm", "property": "Mössbauer parameters", "of": {"nucleus": "119Sn"}, "method": {"name": "r²SCAN+rVV10", "program": "dft", "known_error": "In our tests its isomer shifts missed 27 measured ones by 0.12 mm/s on average, and its splittings were typically a quarter off, and too large for tin(II)."}, "notes": ["The parameters are for atoms at rest. Velocities are for the γ ray of 23.87 keV. The splitting has the sign of eQVzz, for the excited level's tabulated quadrupole moment Q of −132 mb (Stone, IAEA, INDC(NDS)-0833, 2021).", "The isomer shift is against CaSnO₃ or SnO₂, from the density at the nucleus by a straight line that is fitted to the measured shifts of 27 sites. How well it ranks similar crystals hasn't been tested.", "Spin–orbit coupling is left out, which can move the gradients at and beside Sn and Bi. In our tests it moved some heavy elements' by next to nothing, and Bi's in Bi₂Se₃ by over half."], "structure": {"cell": {"a": 6.767, "b": 13.329, "c": 6.454}, "sites": [["K", "4d", 0.1122, 0.1666, 0.25], ["K", "4d", 0.3404, 0.4907, 0.25], ["Sn", "4c", 0.5906, 0.25, 0], ["Bi", "4d", 0.159, 0.8951, 0.25]], "relaxed_in": "r²SCAN+rVV10", "starting_structure": "a calculated one from the Materials Project"}, "values": {"sites": {"Sn": {"isomer_shift_mm_per_s": 2.51, "quadrupole_splitting_mm_per_s": -1.0, "Vzz_1e21_V_per_m2": 11.2, "asymmetry": 0.69, "Vzz_axis": "at 35° to its shortest bond (to Bi)"}}}, "ground_state": {"method": "r²SCAN+rVV10", "program": "dft", "energy_above_hull_meV_per_atom": 0, "magnetic_order": "none"}, "notes_on_the_results": {"notes": ["At Sn, a coarser mesh of k-points changes the quadrupole splitting by 0.07 mm/s.", "By Löwdin's projections, Sn's valence shell holds 1.67 s and 2.74 p electrons, of which the p orbital along the axis of Vzz holds 0.73 electrons, and the two across it 1.01 each on average. These counts move charge from anions to cations, so they compare only between sites with like neighbours, and to about 0.03 electron. In our tests such counts followed large changes of a gradient, but not always those of about 10%. In a few test crystals an s electron was worth about +3.6 mm/s of shift, and a p electron −0.4."]}, "run_times": {"this_property": ["r²SCAN+rVV10 single point with electric field gradients, 2 runs (16 atoms): 22 s (168 k-points) and 26 s (320 k-points) on 16 vCPUs (AMD EPYC).", "r²SCAN+rVV10 single point (16 atoms, 168 k-points): 26 s on 16 vCPUs (AMD EPYC).", "Together these used 20 vCPU-minutes."]}}